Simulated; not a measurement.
{"material": "amorphous Si₅₅Ge₃₄Ca₁₁ oxide", "family": "silicate glasses and oxynitrides", "design": {"base": "Si", "second": "Ca", "second_percent": 11, "third": "Ge", "third_percent": 34, "fourth": null, "fourth_percent": 0, "nitrogen": 0}, "nominal_atomic_percent": {"Ca": 3.81, "Ge": 11.76, "O": 65.4, "Si": 19.03}, "method": "One cell of this glass, which learned potentials quenched from the melt and DFT then relaxed. One cell's values scatter about the glass's. Springs kept the hot anions from pairing. So fast a quench leaves more disorder than a real glass has, and the composition may really crystallise or unmix. VASP then calculated the cells in r²SCAN+rVV10 at one k-point, without spin. A cell counts as relaxed if no force is over 0.15 eV/Å. A learned potential proposes how the ions follow a strain or a field, and directions in which it slides are pinned. That can leave one cell's modulus a fifth too high. The moduli are Voigt's averages, an upper bound. Neighbours are counted within 1.32 times the cation's usual distance to its three nearest anions, and their means are over the cations. The mean bond length averages each kind of bond's median. The formation energy is from the elements' crystals and molecules, whose runs had their own cutoff and k-meshes, with no correction. The electrons' responses are plain r²SCAN's. The spectrum is of independent electrons on a finer mesh, with the empty bands raised by HSE06's shift. Tauc's line is fitted where α is 30,000 to 200,000 per cm, and no gap is given where it ends well below the cells' lowest transitions. The index is at 633 nm, from ε∞ in a finite field, with that spectrum's dispersion.", "check_against_measurements": {"summary": "Against measurements on dense films and bulk glasses of oxides and oxynitrides, this method's mean error, and its root-mean-square error in a change, were: density 1% low and 5% (45 cases); Young's modulus 18% low and 21% (29 cases); index 1% high and 3% (34 cases); dielectric constant κ 3% low and 37% (76 cases); Tauc gap 13% low and 23% (31 cases, and 1 with no value). Over amorphous materials of all sorts, they were 1% high and 2% for 50 bond lengths, and 1% high and 13% for 53 coordination numbers. No formation energy or thermal conductivity was compared.", "properties": {"density": {"bar": "met", "least_change_taken_as_resolved": "12%"}, "Young's modulus": {"bar": "missed, with an error in a change of 21% (23% among films), against a bar of 11% and 64% for predicting no change", "least_change_taken_as_resolved": "26%"}, "refractive index": {"bar": "missed, with an error in a change of 4.1% among films, against a bar of 3.5% and 19% for predicting no change", "least_change_taken_as_resolved": "7%"}, "dielectric constant κ": {"bar": "missed, with an error in a change of 37% (45% among films), against a bar of 15% and 90% for predicting no change", "least_change_taken_as_resolved": "45%"}, "Tauc gap": {"bar": "missed, with an error in a change of 23%, against a bar of 9% and 39% for predicting no change", "least_change_taken_as_resolved": "26%"}, "mean bond length": {"bar": "missed, with an error in a change of 2.7% among films, against a bar of 2% and 22% for predicting no change", "least_change_taken_as_resolved": "4%"}, "mean coordination number": {"bar": "missed, with an error in a change of 13% (15% among films), against a bar of 10% and 69% for predicting no change", "least_change_taken_as_resolved": "17%"}}}, "atoms_in_the_cell": {"Ca": 3, "Ge": 12, "O": 65, "Si": 19}, "density_g_per_cm3": 3.013, "youngs_modulus_gpa": 67.243, "mean_coordination": 4.294, "mean_bond_length_angstrom": 1.781, "formation_energy_ev_per_atom": -2.549, "static_dielectric_constant": 5.566, "refractive_index": 1.577, "tauc_gap_ev": 5.439, "bulk_modulus_gpa": 38.316, "shear_modulus_gpa": 27.844, "electronic_dielectric_constant": 2.452, "hse06_gap_between_levels_at_gamma_ev": 5.006, "failures": [], "structure_from_the_learned_potential": {"cubic_cell_side_angstrom": 11.328, "positions_angstrom": {"Ca": [[9.679, 5.981, 2.678], [1.159, 10.847, 5.14], [10.685, 9.531, 1.991]], "Ge": [[5.353, 4.29, 0.117], [6.114, 5.025, 6.919], [9.042, 7.671, 10.618], [10.073, 1.791, 9.717], [3.231, 0.738, 8.125], [4.611, 10.892, 10.87], [0.331, 11.072, 8.387], [10.347, 4.35, 5.556], [2.733, 8.597, 1.024], [8.019, 0.095, 3.036], [6.842, 6.788, 1.304], [1.528, 5.802, 1.133]], "O": [[2.431, 3.804, 8.919], [2.541, 1.994, 6.753], [5.568, 6.002, 0.451], [5.454, 7.103, 4.664], [1.71, 0.648, 8.981], [4.586, 5.02, 3.398], [2.757, 6.587, 4.374], [5.203, 9.05, 6.491], [2.058, 4.859, 2.528], [4.067, 9.607, 0.674], [9.045, 1.446, 2.529], [4.2, 3.511, 1.14], [0.366, 3.376, 5.981], [4.873, 4.286, 9.805], [3.169, 9.246, 4.862], [0.557, 9.401, 8.884], [10.724, 5.998, 4.965], [8.472, 6.548, 0.57], [10.384, 0.121, 9.558], [0.007, 2.626, 2.497], [0.185, 6.966, 7.264], [0.82, 7.157, 9.885], [9.563, 3.811, 4.024], [4.375, 2.028, 8.539], [0.088, 4.915, 8.898], [9.383, 4.691, 6.989], [4.638, 1.567, 2.895], [4.242, 1.119, 0.219], [0.098, 6.642, 1.535], [1.606, 1.677, 4.361], [9.302, 2.425, 8.263], [11.245, 11.226, 6.767], [9.344, 8.071, 3.296], [7.424, 8.598, 5.249], [0.853, 8.251, 4.948], [6.32, 10.761, 11.192], [4.841, 11.241, 4.926], [3.151, 10.803, 6.832], [2.876, 6.898, 0.7], [6.409, 6.767, 7.086], [6.516, 4.756, 5.215], [6.321, 10.812, 2.698], [10.391, 8.69, 11.104], [7.053, 1.243, 4.169], [9.841, 8.445, 5.843], [9.272, 3.885, 1.428], [7.051, 5.938, 2.86], [4.495, 4.481, 7.297], [2.685, 4.009, 4.934], [6.559, 8.471, 1.47], [4.121, 10.807, 9.229], [8.797, 4.339, 9.929], [0.215, 2.651, 10.091], [9.615, 6.907, 9.157], [8.488, 10.372, 1.461], [6.914, 3.563, 0.379], [7.799, 8.853, 10.565], [1.462, 4.605, 11.214], [1.403, 9.342, 0.15], [7.121, 4.074, 7.964], [8.934, 1.985, 11.02], [2.294, 1.757, 1.795], [9.02, 10.459, 4.166], [0.545, 11.274, 2.855], [2.071, 8.635, 2.669]], "Si": [[5.647, 0.597, 3.704], [5.907, 5.681, 4.026], [9.756, 2.85, 2.657], [1.85, 2.766, 5.572], [3.864, 1.962, 1.524], [6.155, 7.882, 5.913], [8.694, 3.923, 8.298], [8.471, 3.503, 0.001], [11.052, 7.401, 5.788], [7.271, 9.693, 0.588], [3.011, 5.084, 3.791], [1.084, 1.448, 2.805], [4.011, 3.605, 8.613], [0.505, 8.697, 10.308], [8.869, 8.889, 4.592], [11.168, 6.489, 8.768], [4.18, 10.094, 5.824], [2.289, 8.089, 4.175], [1.084, 3.975, 9.792]]}}, "structure_relaxed_by_dft": {"cubic_cell_side_angstrom": 11.223, "positions_angstrom": {"Ca": [[9.576, 5.919, 2.646], [0.95, 10.597, 5.134], [10.675, 9.263, 1.939]], "Ge": [[5.255, 4.343, 0.136], [5.974, 4.99, 6.858], [8.965, 7.607, 10.435], [9.847, 1.69, 9.617], [3.245, 0.801, 8.09], [4.679, 10.797, 10.703], [0.4, 11.035, 8.385], [10.204, 4.266, 5.49], [2.84, 8.418, 0.885], [8.001, 0.079, 3.028], [6.821, 6.763, 1.295], [1.433, 5.786, 1.12]], "O": [[2.392, 3.801, 9.045], [2.539, 2.087, 6.828], [5.466, 6.047, 0.51], [5.427, 7.083, 4.592], [1.789, 0.641, 9.06], [4.537, 5.014, 3.285], [2.753, 6.472, 4.463], [5.117, 9.011, 6.444], [1.958, 4.869, 2.532], [4.187, 9.361, 0.435], [8.893, 1.463, 2.419], [4.049, 3.498, 1.046], [0.36, 3.341, 5.904], [4.857, 4.414, 9.698], [3.06, 9.169, 4.887], [0.663, 9.324, 8.733], [10.579, 5.908, 4.876], [8.43, 6.484, 0.52], [10.271, 0.034, 9.529], [0.016, 2.536, 2.589], [0.279, 6.868, 7.113], [0.825, 7.05, 9.738], [9.404, 3.767, 3.966], [4.379, 2.093, 8.557], [0.044, 4.817, 8.735], [9.235, 4.625, 6.905], [4.704, 1.66, 2.849], [4.166, 1.044, 0.237], [0.111, 6.777, 1.602], [1.591, 1.509, 4.431], [9.101, 2.327, 8.152], [11.172, 0.128, 6.794], [9.213, 7.975, 3.3], [7.375, 8.582, 5.282], [0.809, 8.125, 4.703], [6.374, 10.77, 11.106], [4.745, 11.174, 4.849], [3.062, 10.779, 6.781], [2.836, 6.714, 0.524], [6.313, 6.721, 7.037], [6.399, 4.698, 5.165], [6.296, 10.737, 2.675], [10.32, 8.624, 10.911], [7.053, 1.201, 4.225], [9.822, 8.406, 5.817], [9.255, 3.855, 1.367], [7.038, 5.875, 2.836], [4.334, 4.51, 7.233], [2.706, 3.852, 4.822], [6.566, 8.443, 1.507], [4.25, 10.75, 9.045], [8.678, 4.296, 9.811], [0.105, 2.551, 9.954], [9.526, 6.858, 8.957], [8.511, 10.252, 1.468], [6.824, 3.645, 0.467], [7.708, 8.779, 10.437], [1.057, 4.539, 11.214], [1.453, 9.201, 0.127], [6.966, 4.002, 7.877], [8.697, 1.936, 10.902], [2.291, 1.689, 1.867], [9.023, 10.393, 4.183], [0.537, 11.059, 2.847], [2.357, 8.451, 2.578]], "Si": [[5.638, 0.636, 3.689], [5.855, 5.643, 3.963], [9.665, 2.818, 2.616], [1.835, 2.689, 5.554], [3.833, 1.947, 1.511], [6.083, 7.852, 5.878], [8.538, 3.842, 8.197], [8.353, 3.485, 11.223], [10.974, 7.3, 5.657], [7.27, 9.639, 0.591], [2.977, 5.011, 3.756], [1.083, 1.339, 2.856], [3.938, 3.65, 8.591], [0.554, 8.602, 10.149], [8.804, 8.828, 4.592], [11.077, 6.398, 8.603], [4.09, 10.057, 5.786], [2.339, 7.968, 4.108], [0.949, 3.9, 9.744]]}}, "run_times": ["melt and quench on the learned potential PET-MAD-S 1.6 (with VASP's single points, to correct its pressure), 6 runs (98 to 101 atoms): 4,382 to 7,487 s each on 4 vCPUs (Intel Xeon).", "r²SCAN+rVV10 relaxation in VASP, 6 runs (98 to 101 atoms): 880 to 2,944 s each on 16 vCPUs (AMD EPYC, Intel Xeon).", "r²SCAN response to a field in VASP, 4 runs (98 to 101 atoms): 2,046 to 3,010 s each on 16 vCPUs (AMD EPYC).", "r²SCAN+rVV10 force constants in VASP, 4 runs (98 to 101 atoms): 1,002 to 3,490 s each on 16 vCPUs (AMD EPYC, Intel Xeon).", "r²SCAN+rVV10 elastic constants in VASP, 5 runs (98 to 101 atoms): 1,752 to 2,816 s each on 16 vCPUs (AMD EPYC).", "HSE06 levels in VASP, 4 runs (98 to 101 atoms): 217 to 312 s each on 16 vCPUs (AMD EPYC).", "r²SCAN optical spectrum in VASP, 4 runs (98 to 101 atoms): 459 to 1,282 s each on 16 vCPUs (AMD EPYC, Intel Xeon).", "r²SCAN response to a field in VASP (again, by damped steps, as the Born charges had missed their sum rule), 3 runs (98 to 101 atoms): 3,251 to 5,839 s each on 16 vCPUs (AMD EPYC).", "r²SCAN+rVV10 elastic constants in VASP, with no result: 2,657 s on 16 vCPUs (AMD EPYC)."]}